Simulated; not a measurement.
{"formula": "Co2MnAl", "space_group": "P4/mmm", "property": "Bader charges", "method": {"name": "r²SCAN, with Bader's analysis of the density", "program": "our DFT code", "known_error": "In our tests on over 100 crystals, our DFT code's and VASP's mean charges of an element differed by 0.01 e in the median, and by about 0.3 e at most, in perchlorates, where our DFT code's match a calculation with all the electrons."}, "notes": ["A Bader charge is not an oxidation state: in a salt it's usually smaller, and in an alloy it also counts how the atoms share the space.", "Our own script averages the atoms' charges, and gives any maximum of the density on a bond between two like atoms of a non-metal or metalloid to those atoms.", "Electrons between the atoms, as in an electride, count as an atom's unless the density has a maximum there.", "The remaining notes are on the crystal's structure and ground state.", "r²SCAN puts the magnetic metals Cr, Fe and Co too low in energy beside many of their compounds, so one that has been made can seem unstable, most of all where that element is among its competing phases.", "r²SCAN can give a metal moments that are too large, or that the real one lacks, and can choose the wrong order."], "caution": "The crystal's structure or ground state is in some doubt; see the notes after the results.", "values": {"mean_charges_e": {"Co": -1.21, "Mn": 0.44, "Al": 1.98}, "mean_basin_volumes_Å3": {"Co": 14.9, "Mn": 10.5, "Al": 5.1}}, "structure": {"cell": {"a": 3.991, "c": 2.851}, "sites": [["Co", "2e", 0, 0.5, 0.5], ["Mn", "1a", 0, 0, 0], ["Al", "1c", 0.5, 0.5, 0]], "relaxed_in": "r²SCAN", "starting_structure": "a calculated one from the Open Quantum Materials Database"}, "ground_state": {"method": "r²SCAN", "program": "our DFT code", "energy_above_hull_meV_per_atom": 28, "magnetic_order": "ferromagnetic"}, "notes_on_the_results": {"notes": ["The remaining notes are on the crystal's structure and ground state.", "Another structure of this formula, one from the Materials Project in space group Fm-3m, lies 20 meV per atom below the crystal."]}, "run_times": {"this_property": ["Our DFT code, r²SCAN single point with Bader charges (4 atoms, 4,608 k-points, spin-polarised): 68 s on 4 vCPUs (AMD EPYC)."]}}